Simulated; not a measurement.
{"material": "HfO2 with C on 3.12% of the cation sites, stress-free", "series": ["HfO2 with 1 X on cation sites, in a cell of 32 formula units, stress-free: the element X changes", "Fluorite oxides with 1 C on cation sites, in a cell of 32 formula units, stress-free: the host changes", "HfO2 with n C on cation sites, in a cell of 32 formula units, stress-free: the number n changes"], "method": "Plane-wave PAW DFT in our DFT code, with static nuclei, in a neutral periodic cell of 32 formula units, Hf31CO64. Structures were searched with the learned potential PET-MAD, which also proposed the steps, and relaxed on r²SCAN+rVV10's forces at the k-point (¼, ¼, ¼). Values in r²SCAN, PBEsol and LDA are each relaxed again in that functional, on its own lattice, and HSE06's are single points on the r²SCAN+rVV10 structures. Energies, gaps and charges are taken on four k-points that include Γ, after a search for lower electronic states, which also tries spin in the main method, and in the others if the gap is narrow. A gap is between the last filled and the first empty level there, a defect's included. The smooth cutoff is centred at 570 eV, or 510 eV in HSE06. The cell's edges are free and its angles held. The polar phase's long axis is a, its polar and spacer layers alternate along b, and its polar axis is c. Space groups are those of the pure oxides. The starting state was tested for a plateau by relaxing its atoms further, towards 0.001 eV/Å, and then its cell if they moved, and any fall of over 0.5 meV per formula unit was kept. The reversed states and any minimum on a route weren't tested so. The cations are in one fixed quasi-random arrangement. Coordinations are Hoppe's effective ones, with their weighted bond lengths. The dopants' and vacancies' sites aren't searched again in the reversed state, so it can differ in energy. Uniform reversal is a climbing elastic band on which the rows of anions along c are held in step, as is the ions' net shift along a and b. The atoms are otherwise free. A barrier is its top over the starting state. That top wasn't tested for a second unstable direction, so a lower way may lie beside it. The polarisation is half the charge that a reversal moves along c, by Berry phases. Those phases, and the images' and the reversed state's energies, are at (¼, ¼, ¼). The steepest slope is the field along c at which the band's own path would run downhill throughout. Nothing is relaxed in a field, so it only estimates the intrinsic coercive field. Real films switch by nuclei and moving walls, at lower fields. The free path holds no atoms, and its barrier depends on the cell's size. It was searched with PET-MAD, on which its way between the saddles rests. The other methods have only the saddle that is highest in the main one.", "known_errors": ["The checks against measurements give mean differences, for r²SCAN+rVV10 unless another method is named. Our marks were set beforehand. A value's is in brackets, and changes between compositions or stresses have to be within 50% of their size, with 80% going the right way.", "The polarisation by the tetragonal route, against spontaneous ones inferred from Y-doped HfO2 films: 12% off on 3 values (mark 20%). This met our marks.", "That polarisation, against √3 times the remanent one of (111) HfO2 films with Ce, Y or Zr: 2.1 times as large on 5 values (mark 20%); the changes are 46% off; 2 of 2 go the right way. This missed our marks. A remanent value counts only the part of a film that is polar and switches.", "The steepest slope of a uniform reversal's energy against its polarisation, on the route where it's least, against the coercive fields along c of (111) HfO2 films with Ce, Y or Zr: 7.7 times as large on 5 values (mark 50%). This missed our marks. Films switch by nuclei and moving walls.", "Barriers have no measured values. Other dopants weren't checked, nor the effects of vacancies or strain.", "VASP's r²SCAN+rVV10 differs by 4% on 22 barriers (of 74 meV per formula unit on average).", "In undoped crystals, on 24 barriers (of 106 meV per formula unit on average), the differences from the RPA are 5% for r²SCAN+rVV10, 7% for r²SCAN, 5% for PBEsol, 9% for LDA and 12% for HSE06.", "The free path is searched twice, the second time harder, and the lower sound one is kept. ", "Our DFT code warns that the Berry phases' mesh is coarse, but 2×2×4 k-points changed 15 polarisations by 0.3% at most.", "Another quasi-random arrangement of the dopants changed 48 uniform barriers by 11% on average, and 37 meV per formula unit at most."], "starting_state": {"r²SCAN+rVV10": {"a_b_c_A": [5.23, 5.023, 5.046], "volume_per_cation_site_A3": 33.14, "by_element": {"C": {"coordination": 3.0, "bond_A": 1.289, "bader_charge_e": 2.36}, "Hf": {"coordination": 6.7, "bond_A": 2.129, "bader_charge_e": 2.73}, "O": {"coordination": 3.3, "bond_A": 2.086, "bader_charge_e": -1.36}}, "mean_anion_shifts_from_fluorite_A": {"tetragonal_along_a": 0.347, "polar_along_c": 0.274, "antipolar_along_c": 0.282}}, "gap_eV": {"r²SCAN+rVV10": 4.38, "HSE06": 5.54}}, "uniform_reversal": {"by the tetragonal structure": {"motion": "The threefold oxygens go back through their fluorite sites, and the same layers end polar.", "barrier_meV_per_formula_unit": {"r²SCAN+rVV10": 105.4, "r²SCAN": 104.1, "PBEsol": 96.4, "LDA": 96.2, "HSE06": 99.0}, "polarisation_uC_per_cm2": {"r²SCAN+rVV10": 51.8, "r²SCAN": 50.1, "PBEsol": 52.0, "LDA": 54.3}, "reversed_state's_energy_meV_per_formula_unit": {"r²SCAN+rVV10": 0.0, "r²SCAN": 0.0, "PBEsol": 0.0, "LDA": 0.0}, "no_field": "In r²SCAN+rVV10, r²SCAN, PBEsol and LDA the band takes another way, or is too irregular for one.", "r²SCAN+rVV10": {"tetragonal_minimum": "a distorted one, in which only 42% of the Hf and Zr that could have eight bonds keep them", "anions'_mean_travel_against_the_cations_A": 0.548, "effective_charge_of_an_anion_over_that_travel_e": -1.96, "images": {"charge_switched_uC_per_cm2": [0.0, 1.4, 5.1, 7.1, 10.5, 15.6, 20.8, 26.5, 33.0, 39.7, 46.6, 52.5, 64.6, 79.6, 82.9, 91.0, 97.9, 103.7], "energy_meV_per_formula_unit": [0.0, 26.5, 83.6, 54.4, 38.3, 46.3, 57.1, 66.7, 70.4, 67.4, 60.2, 56.2, 72.5, 105.4, 76.5, 35.5, 8.8, 0.0], "largest_force_left_eV_per_A": 0.07}}, "top": {"r²SCAN+rVV10": {"a_b_c_A": [5.217, 5.054, 5.042], "volume_per_cation_site_A3": 33.24, "by_element": {"C": {"coordination": 3.9, "bond_A": 1.413, "bader_charge_e": 2.02}, "Hf": {"coordination": 6.3, "bond_A": 2.118, "bader_charge_e": 2.73}, "O": {"coordination": 3.1, "bond_A": 2.074, "bader_charge_e": -1.36}}, "mean_anion_shifts_from_fluorite_A": {"tetragonal_along_a": 0.318, "polar_along_c": -0.143, "antipolar_along_c": -0.096}}, "gap_eV": {"r²SCAN+rVV10": 4.92, "HSE06": 6.11}}}, "with the layers changing roles": {"motion": "The spacer layers turn polar as the polar ones turn into spacers. Halfway is the Pbcn structure, or the tetragonal one where the antipolar shift vanishes.", "barrier_meV_per_formula_unit": {"r²SCAN+rVV10": 105.9, "r²SCAN": 79.1, "PBEsol": 101.6, "HSE06": 67.1}, "HSE06_along_the_band": {"about": "The r²SCAN+rVV10 top is image 9, where the start is 0. HSE06 was run on each inner image whose r²SCAN+rVV10 energy over the start is positive and exceeds 80% of HSE06's at that top, and its highest counts as its top. Its own path wasn't relaxed.", "energy_by_image_meV_per_formula_unit": {"3": 41.0, "4": 43.1, "5": 36.9, "6": 26.1, "7": 33.6, "8": 51.6, "9": 64.2, "10": 67.1, "11": 56.6, "the band's end": 55.8}}, "polarisation_uC_per_cm2": {"r²SCAN+rVV10": 47.9, "r²SCAN": 45.4, "PBEsol": 48.1, "LDA": 50.9}, "steepest_slope_as_a_field_there_and_back_MV_per_cm": {"r²SCAN+rVV10": [16.2, 10.1], "r²SCAN": [13.3, 7.9], "PBEsol": [15.4, 9.5]}, "reversed_state's_energy_meV_per_formula_unit": {"r²SCAN+rVV10": 62.5, "r²SCAN": 56.3, "PBEsol": 59.3, "LDA": 67.9}, "no_field": "In LDA the band takes another way, or is too irregular for one.", "antipolar_shift_near_halfway_A": {"r²SCAN+rVV10": 0.37, "r²SCAN": 0.37, "PBEsol": 0.37, "LDA": 0.06}, "r²SCAN+rVV10": {"anions'_mean_travel_against_the_cations_A": 0.514, "effective_charge_of_an_anion_over_that_travel_e": -1.93, "images": {"charge_switched_uC_per_cm2": [0.0, 8.8, 18.4, 28.4, 37.4, 44.5, 48.7, 53.9, 59.0, 64.3, 75.2, 86.1, 95.8], "energy_meV_per_formula_unit": [0.0, 13.8, 45.4, 71.8, 87.2, 91.4, 89.6, 92.7, 102.1, 106.0, 94.7, 72.4, 62.5], "largest_force_left_eV_per_A": 0.04}}, "top": {"r²SCAN+rVV10": {"a_b_c_A": [5.499, 5.004, 5.117], "volume_per_cation_site_A3": 35.21, "by_element": {"C": {"coordination": 3.0, "bond_A": 1.286, "bader_charge_e": 2.39}, "Hf": {"coordination": 5.7, "bond_A": 2.083, "bader_charge_e": 2.73}, "O": {"coordination": 2.8, "bond_A": 2.044, "bader_charge_e": -1.36}}, "mean_anion_shifts_from_fluorite_A": {"tetragonal_along_a": 0.485, "polar_along_c": -0.077, "antipolar_along_c": 0.318}}, "gap_eV": {"r²SCAN+rVV10": 4.69, "HSE06": 5.85}}}, "across the cation planes": {"motion": "The threefold oxygens go on through a plane of cations, by the Pbcm structure. That moves charge the opposite way to the other two routes.", "barrier_meV_per_formula_unit": {"r²SCAN+rVV10": 224.2, "r²SCAN": 233.5, "PBEsol": 226.2, "HSE06": 256.2}, "polarisation_uC_per_cm2": {"r²SCAN+rVV10": 70.1, "r²SCAN": 71.2, "PBEsol": 70.0, "LDA": 69.9}, "steepest_slope_as_a_field_there_and_back_MV_per_cm": {"r²SCAN+rVV10": [22.5, 31.2], "r²SCAN": [22.4, 31.5], "PBEsol": [27.0, 33.6]}, "reversed_state's_energy_meV_per_formula_unit": {"r²SCAN+rVV10": 0.0, "r²SCAN": 0.0, "PBEsol": 0.0, "LDA": 0.0}, "no_field": "In LDA the band takes another way, or is too irregular for one.", "r²SCAN+rVV10": {"anions'_mean_travel_against_the_cations_A": 0.714, "effective_charge_of_an_anion_over_that_travel_e": -2.03, "images": {"charge_switched_uC_per_cm2": [0.0, 8.6, 21.1, 36.9, 54.9, 70.1, 90.2, 104.9, 120.4, 131.7, 140.3], "energy_meV_per_formula_unit": [0.0, 12.8, 56.0, 118.3, 200.7, 224.2, 200.0, 138.9, 52.6, 12.8, 0.0], "largest_force_left_eV_per_A": 0.07}}, "top": {"r²SCAN+rVV10": {"a_b_c_A": [5.269, 4.949, 5.004], "volume_per_cation_site_A3": 32.62, "by_element": {"C": {"coordination": 2.0, "bond_A": 1.159, "bader_charge_e": 2.42}, "Hf": {"coordination": 6.0, "bond_A": 2.107, "bader_charge_e": 2.71}, "O": {"coordination": 3.0, "bond_A": 2.066, "bader_charge_e": -1.35}}, "mean_anion_shifts_from_fluorite_A": {"tetragonal_along_a": 0.358, "polar_along_c": 0.625, "antipolar_along_c": 0.625}}, "gap_eV": {"r²SCAN+rVV10": 3.75, "HSE06": 4.96}}}}, "easiest_uniform_route": {"r²SCAN+rVV10": "by the tetragonal structure or with the layers changing roles (within 2 meV)", "r²SCAN": "with the layers changing roles", "PBEsol": "by the tetragonal structure", "HSE06": "with the layers changing roles"}, "lowest_free_path_found": {"search": "PET-MAD relaxed 14 paths, towards 3 reversed states. The one that was kept, by its r²SCAN+rVV10 top, began as the route across the cation planes, taken by single rows of oxygen. It has 8 high summits in PET-MAD, of which r²SCAN+rVV10 refined 1.", "barrier_meV_per_formula_unit": {"r²SCAN+rVV10": 70.0, "r²SCAN": 72.5, "PBEsol": 71.5, "LDA": 75.0}, "PET-MAD": {"deepest_well_on_the_way_under_both_polar_states_meV_per_formula_unit": 10}, "r²SCAN+rVV10": {"barrier_eV_per_cell": 2.24, "barrier_over_the_lowest_uniform_one": 0.66, "rows_of_oxygen_at_the_top": {"under a fifth of the way": 4, "on their way": 1, "over four fifths of the way": 3}}, "top": {"r²SCAN+rVV10": {"a_b_c_A": [5.229, 4.984, 5.073], "volume_per_cation_site_A3": 33.05, "by_element": {"C": {"coordination": 2.0, "bond_A": 1.176, "bader_charge_e": 2.33}, "Hf": {"coordination": 6.7, "bond_A": 2.127, "bader_charge_e": 2.73}, "O": {"coordination": 3.3, "bond_A": 2.096, "bader_charge_e": -1.36}}, "mean_anion_shifts_from_fluorite_A": {"tetragonal_along_a": 0.33, "polar_along_c": 0.581, "antipolar_along_c": 0.597}}, "gap_eV": {"r²SCAN+rVV10": 3.65, "HSE06": 4.84}}}, "changes": {"from": "HfO2, stress-free", "the barrier to uniform reversal by the tetragonal structure, in meV per formula unit": {"r²SCAN+rVV10": 19.8, "r²SCAN": 19.5, "PBEsol": 16.6, "LDA": 17.3, "HSE06": 18.8, "methods_agree_on_the_sign": "yes"}, "the barrier to uniform reversal with the layers changing roles, in meV per formula unit": {"r²SCAN": 13.6, "HSE06": 15.1, "methods_agree_on_the_sign": "yes among these, but there is no value in LDA"}, "the barrier to uniform reversal across the cation planes, in meV per formula unit": {"r²SCAN+rVV10": 56.5, "r²SCAN": 51.5, "PBEsol": 55.7, "HSE06": 56.1, "methods_agree_on_the_sign": "yes among these, but there is no value in LDA"}, "the barrier on the lowest free path found, in meV per formula unit": {"r²SCAN+rVV10": 9.1, "r²SCAN": 7.1, "PBEsol": 11.5, "LDA": 15.3, "methods_agree_on_the_sign": "yes"}, "the polarisation that reverses by the tetragonal structure, in μC/cm²": {"r²SCAN+rVV10": -2.1, "r²SCAN": -2.1, "PBEsol": -2.4, "LDA": -2.6, "methods_agree_on_the_sign": "yes"}, "the polarisation that reverses across the cation planes, in μC/cm²": {"r²SCAN+rVV10": 1.9, "r²SCAN": 1.9, "PBEsol": 2.3, "LDA": 2.5, "methods_agree_on_the_sign": "yes"}}, "r²SCAN+rVV10_structure_at_the_top_by_the_tetragonal_structure": {"cell_A": [[10.434, 0.0, 0.0], [0.0, 10.107, 0.0], [0.0, 0.0, 10.085]], "fractional_positions": {"C": "0.9362 0.9451 0.0732", "Hf": "0.9943 0.0135 0.5222; 0.0109 0.2512 0.2611; 0.0093 0.2467 0.7847; 0.9994 0.5090 0.0203; 0.9929 0.5039 0.5306; 0.0040 0.7483 0.2789; 0.0050 0.7623 0.7767; 0.2542 0.0173 0.2722; 0.2599 0.0142 0.7766; 0.2555 0.2477 0.0130; 0.2414 0.2473 0.5234; 0.2492 0.5061 0.2691; 0.2535 0.5052 0.7736; 0.2429 0.7582 0.0130; 0.2370 0.7524 0.5236; 0.4963 0.9986 0.0279; 0.4922 0.0000 0.5272; 0.5118 0.2472 0.2767; 0.5135 0.2463 0.7729; 0.4845 0.5064 0.0276; 0.4856 0.5064 0.5237; 0.5050 0.7410 0.2876; 0.5040 0.7470 0.7762; 0.7561 0.0025 0.2843; 0.7632 0.0161 0.7944; 0.7328 0.2490 0.0216; 0.7406 0.2464 0.5257; 0.7691 0.5015 0.2811; 0.7633 0.5122 0.7758; 0.7277 0.7365 0.0283; 0.7460 0.7498 0.5379", "O": "0.1599 0.1554 0.1558; 0.1026 0.1186 0.3912; 0.1445 0.1128 0.6374; 0.1302 0.1351 0.8860; 0.0929 0.3999 0.1505; 0.1632 0.3620 0.3805; 0.0868 0.3640 0.6362; 0.1535 0.3828 0.8957; 0.1482 0.6524 0.1571; 0.1025 0.6202 0.4040; 0.1412 0.6270 0.6572; 0.1005 0.6349 0.9064; 0.0463 0.8878 0.1166; 0.1609 0.8628 0.3632; 0.0785 0.8585 0.6110; 0.1620 0.8637 0.8576; 0.4050 0.1396 0.1417; 0.3570 0.1438 0.3924; 0.3953 0.1397 0.6428; 0.3716 0.1342 0.8936; 0.3325 0.4040 0.1178; 0.4168 0.4008 0.3641; 0.3291 0.3995 0.6193; 0.4094 0.3895 0.8705; 0.3956 0.6465 0.1469; 0.3523 0.6379 0.3996; 0.3919 0.6392 0.6494; 0.3510 0.6327 0.8991; 0.3193 0.9077 0.1199; 0.4098 0.8942 0.3777; 0.3344 0.8946 0.6279; 0.4070 0.8840 0.8862; 0.6537 0.1138 0.1501; 0.6059 0.1138 0.4011; 0.6491 0.1156 0.6544; 0.6087 0.1181 0.9018; 0.5789 0.3523 0.1106; 0.6706 0.3507 0.3615; 0.5765 0.3515 0.6073; 0.6635 0.3629 0.8631; 0.6420 0.6017 0.1476; 0.6094 0.6111 0.3991; 0.6422 0.6175 0.6485; 0.6025 0.6193 0.8976; 0.5813 0.8570 0.1408; 0.6600 0.8616 0.3921; 0.5865 0.8622 0.6355; 0.6581 0.8707 0.8935; 0.9117 0.0713 0.1336; 0.8555 0.1429 0.3895; 0.8956 0.1379 0.6468; 0.8530 0.1672 0.8885; 0.8496 0.3587 0.1363; 0.9206 0.3978 0.3759; 0.8269 0.4002 0.6174; 0.9155 0.4117 0.8685; 0.8940 0.6200 0.1543; 0.8551 0.6410 0.4044; 0.8961 0.6350 0.6545; 0.8527 0.6559 0.8987; 0.8318 0.8691 0.1391; 0.9063 0.8935 0.3860; 0.8431 0.8822 0.6647; 0.9146 0.9265 0.9370"}}, "notes_on_the_results": {"doubts": ["In LDA the band with the layers changing roles settled on another way than in r²SCAN+rVV10, so its top (103.4 meV per formula unit) isn't counted as this route's barrier.", "In LDA the band across the cation planes settled on another way than in r²SCAN+rVV10, so its top (170.4 meV per formula unit) isn't counted as this route's barrier."]}, "run_times": ["tighter r²SCAN+rVV10 relaxations of the phases in our DFT code, 5 runs (96 atoms): 97 to 252 s each on 8 vCPUs (AMD EPYC, Intel Xeon).", "one route's r²SCAN+rVV10 relaxations and elastic bands in our DFT code, with starts and steps from PET-MAD, 4 runs (96 atoms): 883 to 4,550 s each on 8 vCPUs (AMD EPYC, Intel Xeon).", "a search for paths with PET-MAD, and its r²SCAN+rVV10 saddles in our DFT code, 2 runs (96 atoms): 1,520 to 2,794 s each on 16 vCPUs (Intel Xeon).", "r²SCAN+rVV10 single points in our DFT code, with a search for lower electronic states and Bader charges (96 atoms): 2,699 s on 8 vCPUs (Intel Xeon).", "the phases, bands and saddle relaxed again in r²SCAN, in our DFT code, with steps from PET-MAD (96 atoms): 3,945 s on 8 vCPUs (Intel Xeon).", "tighter r²SCAN relaxations of the phases in our DFT code (96 atoms): 424 s on 8 vCPUs (Intel Xeon).", "r²SCAN single points in our DFT code, with a search for lower electronic states (96 atoms): 1,690 s on 8 vCPUs (Intel Xeon).", "the phases, bands and saddle relaxed again in PBEsol, in our DFT code, with steps from PET-MAD (96 atoms): 2,961 s on 8 vCPUs (Intel Xeon).", "tighter PBEsol relaxations of the phases in our DFT code (96 atoms): 927 s on 8 vCPUs (Intel Xeon).", "PBEsol single points in our DFT code, with a search for lower electronic states (96 atoms): 443 s on 8 vCPUs (Intel Xeon).", "the phases, bands and saddle relaxed again in LDA, in our DFT code, with steps from PET-MAD (96 atoms): 7,539 s on 8 vCPUs (Intel Xeon).", "tighter LDA relaxations of the phases in our DFT code (96 atoms): 328 s on 8 vCPUs (Intel Xeon).", "LDA single points in our DFT code, with a search for lower electronic states (96 atoms): 277 s on 8 vCPUs (Intel Xeon).", "HSE06 single points in our DFT code, with a search for lower electronic states (96 atoms): 2,672 s on 16 vCPUs (AMD EPYC).", "r²SCAN+rVV10 single points in our DFT code, with a search for lower electronic states and Berry phases (96 atoms): 1,232 s on 16 vCPUs (AMD EPYC).", "r²SCAN single points in our DFT code, with a search for lower electronic states and Berry phases (96 atoms): 3,607 s on 8 vCPUs (AMD EPYC 9755).", "PBEsol single points in our DFT code, with a search for lower electronic states and Berry phases (96 atoms): 2,097 s on 8 vCPUs (Intel Xeon).", "LDA single points in our DFT code, with a search for lower electronic states and Berry phases (96 atoms): 595 s on 8 vCPUs (AMD EPYC).", "HSE06 single points in our DFT code, with a search for lower electronic states, 2 runs (96 atoms): 17 to 79 s each on one H100."]}